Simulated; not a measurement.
{"formula": "KCu4AsS4", "space_group": "P2_1", "property": "point defect", "of": {"defect": "S vacancy", "site": ["S", "2a", 0.3438, 0.4379, 0.9481]}, "method": {"name": "DD-RSH-CAM supercell at one k-point, with the atoms held where r²SCAN left them after a search in PBEsol, and corrected for its size", "program": "VASP 6.6.1, with our DFT code for the band gap and the permittivities, and pydefect 0.10.1 for the correction", "known_error": "Seven anion vacancies' levels were 0.2 eV from measured ones on average."}, "notes": ["The remaining notes are on the crystal's structure and ground state.", "r²SCAN puts Cu's and Ag's filled d levels too high, so such a compound's gap is typically 0.6 to 1.1 eV too narrow, and can close."], "caution": "Some of these results are doubtful; see the notes after them.", "structure": {"cell": {"a": 6.498, "b": 6.388, "c": 9.571, "beta": 102.97}, "sites": [["K", "2a", 0.1749, 0, 0.1363], ["Cu", "2a", 0.1347, 0.4907, 0.3889], ["Cu", "2a", 0.2065, 0.143, 0.5462], ["Cu", "2a", 0.4242, 0.1156, 0.8739], ["Cu", "2a", 0.48, 0.8543, 0.514], ["As", "2a", 0.3014, 0.6392, 0.7474], ["S", "2a", 0.0375, 0.4421, 0.6017], ["S", "2a", 0.1138, 0.9059, 0.8082], ["S", "2a", 0.3438, 0.4379, 0.9481], ["S", "2a", 0.4391, 0.622, 0.341]], "relaxed_in": "r²SCAN", "starting_structure": "a measured one from the Crystallography Open Database"}, "values": {"host_band_gap_eV": 2.79, "stable_charges": [1, 0], "further_charges_may_be_stable": true, "transition_levels": [{"charges": "+1/0", "above_valence_band_eV": 0.95, "below_conduction_band_eV": 1.84}]}, "ground_state": {"method": "r²SCAN", "program": "our DFT code", "energy_above_hull_meV_per_atom": 21, "magnetic_order": "none"}, "notes_on_the_results": {"notes": ["Charges from +2 to 0 were calculated, in a supercell of 80 atoms whose images lie 12.1 Å apart. There, at one mean-value k-point, away from Γ, VASP relaxed nine defect structures with PBEsol, and then, with r²SCAN, the best at each charge that the defect held. A relaxation stops, often at its first step in the second functional, once it is predicted to gain under 4 meV more in the first or 8 meV in the second, and that gain is counted. One that runs out of steps may have up to 50 meV left. The size correction (after Kumagai and Oba) uses a static permittivity of 9.0 to 13.6 by axis. Of three sites it is on the one that is lowest at a charge of +2, by 0.46 and 1.49 eV in PBEsol. Its other charges were started only there, and on another site its levels may differ. Of the four sites that S has, only three were calculated.", "VASP then ran DD-RSH-CAM on two of the defect's structures and on the perfect cell, with the atoms held. Those are the states that were stable in r²SCAN or might become so, and the hybrid hasn't tested any other charge. The valence-band top is the perfect cell's highest level, moved by r²SCAN's step from its k-point to the true top, and the gap of 2.8 eV is DD-RSH-CAM's by our DFT code. DD-RSH-CAM's share of exact exchange falls from 100% at short range to 13% at long range, which is the inverse of the crystal's electronic permittivity, and is half way between at 0.4 Å. In our tests DD-RSH-CAM gives Cu₂O its measured gap, but makes those of CuCl, CuBr and CuI 0.5 to 0.8 eV too wide.", "As the Fermi level rises through the gap, the defect's charge seems to go from +1 to 0. (+1/0) lies 0.95 eV above the valence-band top and 1.84 eV below the conduction-band bottom. No negative state was found to be stable in the gap.", "Counting from the valence-band top, the study from r²SCAN's energies, in HSE06's gap of 2.2 eV, has (+1/0) at 0.86 eV. That puts (+1/0) 1.39 eV below HSE06's conduction-band bottom.", "At a charge of +1, with one unpaired electron and 58% of the atoms' spin on one As and one Cu, its 2 nearest Cu (at first 2.28 to 2.30 Å away) move about 0.7 Å outwards, and its nearest As (at first 2.28 Å away) moves about 0.2 Å outwards. At a charge of 0, its 2 nearest Cu (at first 2.28 to 2.30 Å away) move by 0.5 to 0.7 Å outwards, and its nearest As (at first 2.28 Å away) moves about 0.1 Å inwards.", "No run was made at a negative charge, since the search stops where PBEsol shows no level of the defect's own for more electrons, so such a state isn't ruled out.", "The study in r²SCAN has these doubts, which the hybrid hasn't tested. A separate search, for the crystal's doping limits, found this defect lower, with a formation energy at the valence-band top of 3.15 eV at a charge of −1 and 4.76 eV at −2, though perhaps on another site. So a stable charge or a level may be missing or wrong here."]}, "run_times": {"this_property": ["Our DFT code, r²SCAN DFPT permittivity and Born charges with their ground state (20 atoms, 60 k-points, further k-points of its own for the field's response): 54 s on 16 vCPUs (AMD EPYC).", "Our DFT code, RPA@r²SCAN dielectric matrix at one q-point with its ground state (20 atoms, 2 k-points, 1,615 empty bands, 150 eV screening cutoff): 69 s on 16 vCPUs (Intel Xeon).", "Our DFT code, DD-RSH-CAM single point (20 atoms, 48 k-points): 5.0 min on 32 vCPUs (Intel Xeon).", "Our DFT code, DD-RSH-CAM's screened stand-in single point with band energies (20 atoms, 48 k-points, bands at 4 k-points): 4.5 min on 32 vCPUs (AMD EPYC).", "Our DFT code, r²SCAN single point (20 atoms, 24 k-points): 24 s on 4 vCPUs (AMD EPYC).", "Our DFT code, HSE06 single point with band energies (20 atoms, 48 k-points, bands at 4 k-points): 4.7 min on 32 vCPUs (AMD EPYC).", "Our DFT code, r²SCAN single point with band energies (20 atoms, 48 k-points, bands at 4 k-points): 16 s on 4 vCPUs (AMD EPYC).", "Our DFT code, r²SCAN DFPT Γ-point phonons, permittivity and Born charges with their ground state (20 atoms, 60 k-points, further k-points of its own for the field's response): 3.3 min on 16 vCPUs (AMD EPYC).", "pydefect, finite-size charge corrections, 9 runs: 2 to 3 s each on 4 vCPUs (AMD EPYC), summing to 22 s.", "Its runs, timed or not, include those on the perfect crystal, and the semilocal search for the defect's structures."]}}